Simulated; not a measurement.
{"formula": "CaAlSiH", "space_group": "P3m1", "property": "spontaneous polarisation and its reversal", "method": {"name": "r²SCAN, with a search for a non-polar structure from which the Berry phase could be followed, at 0 K", "program": "The DFT code, with our own scripts for that search", "known_error": "In our tests on eight crystals a second program repeated the reference's energy within about 4 meV per atom, but those references all had sound paths to their crystals, and lay less than 200 meV per atom above them."}, "notes": ["The reference was relaxed with its symmetry held, and is given with its own axes, origin and order of sites.", "References were sought only in the crystal's primitive cell. An antipolar order that needs a larger cell wasn't tried, and could lie far lower, even below the crystal."], "caution": "Some of these results are doubtful; see the notes after them.", "structure": {"cell": {"a": 4.126, "c": 4.732}, "sites": [["Ca", "1a", 0, 0, 0], ["Al", "1b", "1/3", "2/3", 0.4578], ["Si", "1c", "2/3", "1/3", 0.5671], ["H", "1b", "1/3", "2/3", 0.0916]], "relaxed_in": "r²SCAN", "starting_structure": "a calculated one from the Materials Project"}, "values": {"spontaneous_polarisation_μC_per_cm2": null, "switching_barrier_upper_bound_meV_per_atom": null, "polar_well_depth_upper_bound_meV_per_atom": 46.5, "ideal_switching_field_upper_bound_MV_per_cm": null, "reference_energy_above_the_crystal_meV_per_atom": 46.5, "reference_structure": {"space_group": "P-6m2", "cell": {"a": 4.185, "c": 4.339}, "sites": [["Ca", "1a", 0, 0, 0], ["Al", "1d", "1/3", "2/3", 0.5], ["Si", "1f", "2/3", "1/3", 0.5], ["H", "1c", "1/3", "2/3", 0]]}}, "ground_state": {"method": "r²SCAN", "program": "dft", "energy_above_hull_meV_per_atom": 5, "magnetic_order": "none"}, "notes_on_the_results": {"notes": ["No polarisation or barrier is given. The reference is a non-polar structure halfway to the reversed crystal, but it has no gap, or one under 0.15 eV, in r²SCAN (whose gaps are usually too narrow). Each atom is taken straight to a nearby place of its kind in the reversed copy, so routes on which a group turns far, and most on which layers slide, aren't tried.", "The search went on to far references, which take a large shear, or a shift of over 1.2 Å for some atom or 0.56 Å as a root mean square, but any that DFT was given couldn't be relaxed, or changed too far as it relaxed.", "The remaining notes are on the crystal's structure and ground state.", "At its size, the gap in r²SCAN is typically 20 to 40% too narrow, by our tests, and can be under half the real one."]}, "run_times": {"this_property": ["r²SCAN relaxation, 4 runs (4 atoms): from 6 s (7×7×7 k-mesh, 2 steps) to 16 s (540 k-points, 7 steps) on 4 vCPUs (AMD EPYC), summing to 44 s.", "r²SCAN relaxation, 2 runs (4 atoms): 8 s (3,840 k-points, 4 steps) and 22 s (2,880 k-points, 5 steps) on 16 vCPUs (AMD EPYC).", "r²SCAN single point (4 atoms, 9×9×9 k-mesh): 7 s on 4 vCPUs (AMD EPYC).", "Together these used 11 vCPU-minutes."]}}